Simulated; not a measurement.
{"formula": "HoCoO3", "space_group": "Pnma", "property": "relaxed structure and ground state", "method": {"name": "PBE0", "program": "our DFT code", "in_general": "The crystal is relaxed with density functional theory in our DFT code, a plane-wave PAW code, using PBE0, a hybrid functional with a quarter of exact exchange, with spin. DFT starts from a learned potential's guess (PET-MAD or PET-OMat) where that lies near the starting structure, and from the starting structure too where the guess goes far. A few collinear magnetic orders are tried wherever a moment survives, and the relaxation keeps the starting symmetry unless such an order lowers it. All this is at 0 K, for perfectly ordered crystals, without zero-point energy, spin–orbit coupling, a Hubbard U or long-range dispersion forces. Here r²SCAN relaxes each crystal first and searches its magnetic orders. PBE0 then relaxes it again on a coarser k-mesh, and its energy is corrected to the usual mesh by the change that r²SCAN shows between the two. In HSE06, where we tested it, that leaves an error of about 2 meV per atom in an insulator, and up to 20 in a metal. Where both functionals give a crystal no moments and a gap of over 0.15 eV, and r²SCAN shows that the coarser mesh displaces its structure, that is corrected in the same way.", "caveats": ["Here k is in the reciprocal axes of the conventional cell. PBE0 is meant for wide gaps. In our tests, those that it put under 5 eV were 0.5 eV too wide on average, though ZnO's and AgCl's were a little too narrow.", "Holding 4f in the core can leave false steps in formation energy against La and Lu, which keep it in the valence. We haven't measured them in PBE0. A frozen 4f shell overstates the lanthanides' contraction. In our r²SCAN tests against measured cells, insulators' volumes were typically 2% too large with Pr or Nd and 1 to 2% too small with Dy to Tm, against 0.5% too large with Y, La or Lu.", "The hcp Co that was compared keeps the crystal's symmetry. In our tests in HSE06, a state of its d orbitals with lower symmetry lay up to 0.11 eV per atom below that, though still above fcc Co.", "If this gap lies between the filled and the empty d levels of Co, a hybrid may overstate it, since in pyrite HSE06 sets such levels over 1 eV farther apart than GW does (Zhang and Jiang, 2021, Front. Chem. 9, 747972).", "Our PAW files hold the 4f electrons of Ho in the core, as those of a trivalent ion, so its 4f moments and levels are left out unless a method treats that shell by name."]}, "notes": ["Ho is calculated as trivalent, with its 4f electrons held in the core, so their moment and levels are left out. Its PAW file is pslibrary's, regenerated by Quantum ESPRESSO 7.5's atomic code with an added f projector that was set by agreement with VASP.", "Holding 4f in the core can leave false steps in formation energy against La and Lu, which keep it in the valence. We haven't measured them in PBE0. A frozen 4f shell overstates the lanthanides' contraction. In our r²SCAN tests against measured cells, insulators' volumes were typically 2% too large with Pr or Nd and 1 to 2% too small with Dy to Tm, against 0.5% too large with Y, La or Lu.", "The hcp Co that was compared keeps the crystal's symmetry. In our tests in HSE06, a state of its d orbitals with lower symmetry lay up to 0.11 eV per atom below that, though still above fcc Co."], "values": {"volume_Å3_per_atom": 10.03, "density_g_per_cm3": 9.0, "band_gap_eV": 3.99, "least_direct_gap_eV": 4.02, "magnetic_order_without_4f_moments": "none"}, "structure": {"cell": {"a": 5.373, "b": 7.316, "c": 5.102}, "sites": [["Ho", "4c", 0.0694, 0.25, 0.4814], ["Co", "4a", 0, 0, 0], ["O", "4c", 0.4729, 0.25, 0.598], ["O", "8d", 0.2001, 0.5496, 0.6953]], "relaxed_in": "PBE0", "starting_structure": "a measured one from the Crystallography Open Database", "before_relaxation": {"space_group": "Pnma", "cell": {"a": 5.416, "b": 7.375, "c": 5.144}, "sites": [["Ho", "4c", 0.068, 0.25, 0.482], ["Co", "4a", 0, 0, 0], ["O", "4c", 0.4747, 0.25, 0.5957], ["O", "8d", 0.1999, 0.5485, 0.6952]]}}, "measured": ["Measured at an unlisted temperature: a = 5.416 Å, b = 7.375 Å and c = 5.144 Å (Alonso et al., Journal of Materials Chemistry 16, 1555, 2006; COD 7221402). The relaxed volume is 2.4% smaller. In the measured cell, the relaxed fractional coordinates put every atom within 0.02 Å of its measured place."], "notes_on_the_results": {"notes": ["Relaxed HoCoO₃: space group Pnma, 20 atoms in the primitive cell, 10.03 Å³ per atom, 9.00 g/cm³", "Neighbours: Ho has 8 O at 2.21 to 2.55 Å [1 more O at 3.00 Å]. Co has 6 O (2 at 1.90, 2 at 1.92 and 2 at 1.93 Å) [CoO₆ octahedron]. O1 has 2 Co at 1.90 Å (148° apart) and 2 Ho at 2.21 and 2.25 Å. O2 has 2 Co at 1.92 and 1.93 Å (148° apart) and 3 Ho (1 at 2.25, 1 at 2.41 and 1 at 2.55 Å). The shortest Ho–Co distance is 2.95 Å, Ho–Ho 3.58 Å and Co–Co 3.66 Å.", "Formation energy: −2.552 eV per atom, from hcp Ho (space group P6_3/mmc, with weak ferrimagnetic 5d moments in PBE0), ferromagnetic fcc Co (space group Fm-3m; PBE0 puts this form 130 meV per atom lower than hcp Co) and O₂ molecules.", "Magnetism: no moments. Ho's 4f moment is left out, since its 4f electrons are held in the core. No lower state with moments came from a search in r²SCAN, or from a start with high spins in PBE0.", "r²SCAN had relaxed the crystal to 10.08 Å³ per atom.", "Band gap (PBE0): 3.99 eV, indirect, from a point near k = (0, 0.17, 0.17) to Γ. At their nearest, the two edges' k-points lie 0.25 Å⁻¹ apart. The least direct gap is 4.02 eV, at a point near k = (0, 0.1, 0). If this gap lies between the filled and the empty d levels of Co, a hybrid may overstate it, since in pyrite HSE06 sets such levels over 1 eV farther apart than GW does (Zhang and Jiang, 2021, Front. Chem. 9, 747972). On this structure r²SCAN's gap is 1.06 eV, and direct. Here k is in the reciprocal axes of the conventional cell. PBE0 is meant for wide gaps. In our tests, those that it put under 5 eV were 0.5 eV too wide on average, though ZnO's and AgCl's were a little too narrow."]}, "run_times": {"this_calculation": ["Our DFT code, r²SCAN single point, 7 runs (20 atoms): from 5 s (36 k-points, light settings) to 41 s (54 k-points, spin-polarised) on 4 vCPUs (AMD EPYC), summing to 2.7 min.", "Our DFT code, r²SCAN single point, 6 runs (spin-polarised): from 13 s (20 atoms, 90 k-points, light settings) to 52 s (40 atoms, 48 k-points, light settings) on 16 vCPUs, summing to 2.5 min.", "Our DFT code, r²SCAN relaxation, 5 runs (20 atoms): from 12 s (200 k-points, 5 steps) to 86 s (200 k-points, spin-polarised, 5 steps) on 16 vCPUs (AMD EPYC), summing to 3.2 min.", "Our DFT code, PBE0 single point, 4 runs (20 atoms, 36 k-points): from 76 s to 11 min (spin-polarised) on 16 vCPUs (AMD EPYC), summing to 30 min.", "Our DFT code, PBE0 single point, with its SCF unconverged, 2 runs (20 atoms, 36 k-points, spin-polarised): 95 s to 1.7 min each on 16 vCPUs.", "Our DFT code, PBEsol+U single point, 8 runs (20 atoms, 18 k-points, spin-polarised): 9 to 19 s each on 4 vCPUs (AMD EPYC), summing to 2.0 min.", "Our DFT code, PBEsol+U search for the lowest filling of the orbitals, 2 runs (20 atoms, 18 k-points, spin-polarised, light settings): 90 s to 3.2 min each on 4 vCPUs (AMD EPYC).", "Our DFT code, PBE0 relaxation (20 atoms, 36 k-points, 6 steps): 7.4 min on 16 vCPUs (AMD EPYC).", "Our DFT code, r²SCAN single point with band energies (20 atoms, 54 k-points, bands at 80 k-points): 7 s on 16 vCPUs (AMD EPYC).", "Our DFT code, r²SCAN single point with band energies (20 atoms, 54 k-points, bands at 16 k-points): 8 s on 4 vCPUs (AMD EPYC).", "Our DFT code, PBE0 single point with band energies (20 atoms, 90 k-points, bands at 3 k-points): 3.8 min on 16 vCPUs (AMD EPYC).", "Together these used 14 vCPU-hours."]}}